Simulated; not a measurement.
{"formula": "Na6MnCl8", "space_group": "Fm-3m", "property": "band gap and magnetic moments under pressure", "method": {"name": "r²SCAN+U (U = 1.7 eV on Mn), from cells of slightly less and more volume with the shape and atoms relaxed, at 0 K", "program": "dft", "known_error": "In our tests of r²SCAN on nine mostly stiff crystals without moments, the gap's dE/d ln V was on average 1.0 eV from the measured one and its dE/dP 7 meV per GPa, though a soft crystal's error per GPa can be many times that, and those tests say nothing of a magnet's slopes."}, "notes": ["The remaining notes are on the crystal's structure and ground state.", "In our tests on five chlorides and bromides, the gap in r²SCAN with a U was up to 1.5 eV too narrow.", "r²SCAN+U can choose the wrong magnetic order, or give one to a crystal that really has none."], "caution": "Some of these results are doubtful; see the notes after them.", "structure": {"cell": {"a": 11.17}, "sites": [["Na", "24d", 0, 0.25, 0.25], ["Mn", "4a", 0, 0, 0], ["Cl", "8c", 0.25, 0.25, 0.25], ["Cl", "24e", 0.2299, 0, 0]], "relaxed_in": "r²SCAN+U (U = 1.7 eV on Mn)", "starting_structure": "a measured one from the Crystallography Open Database"}, "values": {"gap_slope_with_pressure_meV_per_GPa": null, "gap_slope_with_log_volume_eV": null, "least_direct_gap_slope_with_log_volume_eV": null, "log_moment_slope_with_log_volume": 0.0, "hydrostatic_bulk_modulus_GPa": 23.7}, "ground_state": {"method": "r²SCAN+U", "program": "dft", "energy_above_hull_meV_per_atom": 0, "band_gap_eV": 4.85, "magnetic_order": "antiferromagnetic", "kind_of_order_is_decided_in_this_method": false}, "notes_on_the_results": {"notes": ["With 2% less and more volume (steps of 0.02 in ln V), and the shape and atoms relaxed, in the same magnetic order, the pressure changes by +0.50 and −0.45 GPa, which is a bulk modulus of 23.7 GPa.", "The r²SCAN+U gap changes by −22 meV when squeezed and by −56 meV when stretched. Those make no single slope. The squeezed side alone gives a dE/d ln V of 1.08 eV and the stretched side −2.82, and neither counts as a result.", "The least direct gap changes by −22 meV when squeezed and by −56 meV when stretched. Those make no single slope. The squeezed side alone gives a dE/d ln V of 1.08 eV and the stretched side −2.82, and neither counts as a result.", "The integral of the spin density's size, which is 0.33 μB per atom, changes by 0.00% when squeezed and by 0.00% when stretched, so d ln m/d ln V is 0.00.", "The remaining notes are on the crystal's structure and ground state.", "The magnetic order is undecided, since the lowest states are too close to rank with confidence. The spins lie 7.9 Å or more apart and hardly couple, so they would be paramagnetic at all but the lowest temperatures.", "The gap depends on the order: in r²SCAN+U and on the same k-points, another state, with a net moment of 5.0 μB per formula unit, has a gap that is 0.13 eV narrower."]}, "run_times": {"this_property": ["r²SCAN+U relaxation in a fixed cell, 5 runs (30 atoms, 64 k-points, spin-polarised): from 22 s (1 step) to 38 s (3 steps) on 16 vCPUs (AMD EPYC), summing to 2.3 min.", "r²SCAN+U single point with band energies, 3 runs (30 atoms, 64 k-points, bands at 21 k-points, spin-polarised): 23 to 31 s each on 16 vCPUs (AMD EPYC), summing to 84 s.", "Together these used 59 vCPU-minutes."]}}